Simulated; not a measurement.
{"formula": "V2FeRh5", "space_group": "Pbam", "property": "magnetic ground state among collinear orders", "method": {"name": "r²SCAN", "program": "dft", "known_error": "On metals of V to Ni other than oxides and halides in our tests, it told rightly whether a magnet has a net moment or is an antiferromagnet in 82 of 96, made strong magnets' net moments 14% too large on average, and gave moments to 13 of 22 that have no magnetic order. Its competing phases and elements may have used any of our builds. Put on one zero, their energies agreed within 0.13 meV per atom in nine of ten, but about one magnetic run in fifty ended in another state."}, "notes": ["The moments are spins alone, and a site's is that within a sphere whose radius is about 0.4 of its atom's shortest bond.", "A label such as Rh2 counts that element's sites, in the structure's order.", "r²SCAN puts the magnetic metals Cr, Fe and Co too low in energy beside many of their compounds, so one that has been made can seem unstable, most of all where that element is among its competing phases.", "Plain r²SCAN's moments in the antiferromagnetic metals that we tested were about right where the measured ones are large, but 1 to 2 μB too high where those are about 2 μB or less. Plain r²SCAN also gives moments, small or large, to many metals that have no magnetic order."], "caution": "Some of these results are doubtful; see the notes after them.", "values": {"magnetic_order": "antiferromagnetic", "kind_of_order_is_decided_in_this_method": true, "net_moment_μB_per_formula_unit": 0.0, "site_moments_μB": {"V": [0.59, -0.59, 0.39, -0.39], "Fe": [2.95, -2.95], "Rh2": [0.11, -0.11, 0.08, -0.08], "Rh3": [0.13, -0.13, 0.09, -0.09]}, "list_of_orders": [{"order": "the ground state's order (spins opposed in none of the Fe–Fe pairs at 3.79 Å, all at 5.31 Å and half at 5.92 Å)", "energy_meV_per_magnetic_atom": -5.7}, {"order": "spins opposed in none of the Fe–Fe pairs at 3.79 Å, none at 5.31 Å and half at 5.92 Å", "energy_meV_per_magnetic_atom": -4.0}, {"order": "parallel spins on Fe with V opposed", "energy_meV_per_magnetic_atom": 0}, {"order": "spins opposed in none of the Fe–Fe pairs at 3.79 Å, none at 5.31 Å and all at 5.92 Å", "energy_meV_per_magnetic_atom": 0.2}, {"order": "spins opposed in all of the Fe–Fe pairs at 3.79 Å, all at 5.31 Å and half at 5.92 Å", "energy_meV_per_magnetic_atom": 19.8}]}, "structure": {"cell": {"a": 5.303, "b": 10.566, "c": 3.797}, "sites": [["V", "4g", 0.2349, 0.3732, 0], ["Fe", "2b", 0, 0, 0.5], ["Rh", "2d", 0, 0.5, 0.5], ["Rh", "4g", 0.2316, 0.1202, 0], ["Rh", "4h", 0.0242, 0.7532, 0.5]], "relaxed_in": "r²SCAN", "starting_structure": "a calculated one from the Alexandria database"}, "ground_state": {"method": "r²SCAN", "program": "dft", "energy_above_hull_meV_per_atom": 25}, "notes_on_the_results": {"notes": ["By their coarse meshes of k-points, the list's energies can be several meV off.", "Spins are opposed in all of the Fe–V pairs at 2.72 Å and in none of the Fe–Fe pairs at 3.80 Å. The spins form alternating (100) layers, 1.3 to 2.7 Å apart.", "This is the lowest state found from ten collinear starts. The list's distances and energies, per magnetic atom, are from rougher runs with fewer k-points, on the structure relaxed from parallel spins. With the two compared states relaxed and with the full k-points, this state lies 6.6 meV per magnetic atom below the state whose large Fe spins are parallel. The list leaves out further states, from +36 up. The atoms that count as magnetic here are half of the V and all of the Fe.", "In its magnetic order, a distortion shifts atoms by up to 0.01 Å, which is averaged out in the structure that is given."]}}